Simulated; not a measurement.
{"formula": "CdIn2GeN4", "space_group": "I-42m", "property": "lattice thermal conductivity", "of": {"temperature_K": 600}, "method": {"name": "the phonons' Boltzmann equation with three-phonon, four-phonon and isotope scattering, and wave-like tunnelling between branches, on forces from r²SCAN", "program": "The DFT code, phono3py 4.13 and FourPhonon 1.3, with our own scripts for the force constants", "known_error": "In our test of r²SCAN near 300 K on 44 crystals that are bonded in three dimensions, it lay typically 13% above single crystals' measured values and 50% above polycrystals', and one in ten was off by a factor of 2."}, "notes": ["The crystal is taken as perfectly ordered, and any mixing of its elements on one kind of site, as in a solid solution, would usually lower the conductivity, and greatly if their masses differ widely.", "The conductivity is a mean over directions, for the perfect lattice as it is at 0 K, whether or not that survives to this temperature.", "The force constants were fitted to the forces in 140 randomly displaced supercells, with Born charges found by perturbation theory with r²SCAN.", "The strongest bonds set the cubic forces' share, which says little of a loosely held atom.", "The carriers' medians are weighted by the heat that each mode carries, and that of the free path needn't be the product of the other two. These medians follow whichever modes still carry the heat, so more scattering can raise them.", "Branches are counted from the lowest at each wavevector.", "The phonons' mesh has 1,210 wavevectors, and a listed mode's share of the heat is that of all its equivalent wavevectors together. The modes nearest Γ also stand for the longer waves that the mesh misses, so their shares, and those of the lowest frequencies, depend on the mesh.", "Tunnelling between branches is in the conductivity, and is left out of the shares of the heat and of the medians.", "The grains' walls are taken to scatter every phonon. The values by axis within one grain have the bulk crystal's tunnelling.", "Wavevectors q are in the reciprocal axes of the conventional cell."], "caution": "The crystal's structure or ground state is in some doubt; see the notes after the results.", "values": {"conductivity_W_per_m_K": 16, "conductivity_by_axis_W_per_m_K": {"a": 16, "b": 16, "c": 14}, "isotopically_pure_conductivity_W_per_m_K": 16, "conductivity_in_100_nm_grains_W_per_m_K": 7.8, "conductivity_by_axis_within_one_100_nm_grain_W_per_m_K": {"a": 8.2, "b": 8.2, "c": 7.2}, "frequency_below_which_heat_is_carried_in_100_nm_grains_cm-1": {"50%": 79, "90%": 166}, "percent_of_heat_by_the_lowest_three_branches_in_100_nm_grains": 68, "lattice_thermal_diffusivity_mm2_per_s": 5.9, "isochoric_heat_capacity_MJ_per_m3_K": 2.67, "heat_carriers": {"median_free_path_nm": 97, "median_speed_km_per_s": 3.1, "median_lifetime_ps": 30, "percent_of_heat_capacity_that_carries_half_the_heat": 0.88}, "frequency_below_which_heat_is_carried_cm-1": {"50%": 61, "90%": 133}, "percent_of_heat_by_frequency_cm-1": {"0 to 20": 4, "20 to 40": 22, "40 to 60": 22, "60 to 80": 23, "80 to 100": 12, "100 to 120": 5, "120 to 140": 4, "140 to 160": 3, "160 to 180": 2, "over 180": 4}, "percent_of_heat_by_branch": {"1": 29, "2": 28, "3": 25, "4": 1, "5": 5, "6": 1, "7 to 24": 10}, "modes_that_carry_the_most_heat": [{"branch": 3, "at": "q = (1/11, 0, 0)", "equivalent_wavevectors": 4, "frequency_cm-1": 34, "speed_km_per_s": 5.5, "lifetime_ps": 110, "percent_of_heat": 4.4}, {"branch": 3, "at": "q = (1/11, 0, 1/5)", "equivalent_wavevectors": 8, "frequency_cm-1": 56, "speed_km_per_s": 5.7, "lifetime_ps": 46, "percent_of_heat": 3.8}, {"branch": 1, "at": "q = (1/11, 0, 0)", "equivalent_wavevectors": 4, "frequency_cm-1": 20, "speed_km_per_s": 3.3, "lifetime_ps": 260, "percent_of_heat": 3.6}, {"branch": 2, "at": "q = (1/11, 0, 0)", "equivalent_wavevectors": 4, "frequency_cm-1": 22, "speed_km_per_s": 3.5, "lifetime_ps": 200, "percent_of_heat": 3.2}, {"branch": 3, "at": "q = (1/11, 1/11, 0)", "equivalent_wavevectors": 4, "frequency_cm-1": 51, "speed_km_per_s": 5.8, "lifetime_ps": 66, "percent_of_heat": 2.5}, {"branch": 3, "at": "q = (1/11, 1/11, 1/5)", "equivalent_wavevectors": 8, "frequency_cm-1": 71, "speed_km_per_s": 5.9, "lifetime_ps": 33, "percent_of_heat": 2.5}, {"branch": 2, "at": "q = (1/11, 0, 1/5)", "equivalent_wavevectors": 8, "frequency_cm-1": 36, "speed_km_per_s": 3.6, "lifetime_ps": 60, "percent_of_heat": 2.0}, {"branch": 2, "at": "q = (2/11, 1/11, 1/5)", "equivalent_wavevectors": 16, "frequency_cm-1": 46, "speed_km_per_s": 3.3, "lifetime_ps": 46, "percent_of_heat": 1.8}], "heat_capacity_weighted_anharmonic_linewidth_percent_of_frequency": 1.3, "cubic_forces_at_classical_thermal_displacements_percent_of_harmonic": 23, "four_phonon_percent_of_heat_carrying_phonons_scattering": 11, "tunnelling_percent_of_conductivity": 1}, "structure": {"cell": {"a": 4.97, "c": 9.271}, "sites": [["Cd", "2a", 0, 0, 0], ["In", "4d", 0, 0.5, 0.25], ["Ge", "2b", 0, 0, 0.5], ["N", "8i", 0.2158, 0.2158, 0.3821]], "relaxed_in": "r²SCAN", "starting_structure": "a calculated one from the Alexandria database"}, "ground_state": {"method": "r²SCAN", "program": "dft", "energy_above_hull_meV_per_atom": 13, "magnetic_order": "none"}, "notes_on_the_results": {"notes": ["The conductivity would be 13% higher without four-phonon scattering, and 1% lower in the relaxation-time approximation.", "Our own correction for the longest sound waves, which phono3py's mesh samples poorly, gives 12% of the conductivity.", "By the fitted force constants, the lowest optical mode at Γ is 117 cm⁻¹, moving the atoms mostly perpendicular to c, with 58% of its kinetic energy on Cd and 35% on In; and the lowest mode of the waves that double the cell, at q = (1/2, 1/2, 0), is 74 cm⁻¹, with 50% of its kinetic energy on In and 41% on Cd.", "A separate calculation of its harmonic spectrum, by frozen waves, found no imaginary mode at its own wavevectors.", "The remaining notes are on the crystal's structure and ground state.", "In r²SCAN, a gap as narrow as this crystal's is often half the real one, or less."]}, "run_times": {"this_property": ["Drawing of randomly displaced supercells: 1 s on 4 vCPUs (Intel Xeon).", "r²SCAN single point, 144 runs: from 9 s (24 atoms, 45 k-points) to 49 s (40 atoms, 72 k-points) on 16 vCPUs (AMD EPYC), summing to 49 min.", "r²SCAN DFPT permittivity and Born charges with their ground state (8 atoms, 400 k-points, further k-points of its own for the field's response): 57 s on 4 vCPUs (Intel Xeon Platinum 8488C).", "phono3py and FourPhonon, phonon Boltzmann transport with three-phonon scattering and randomly sampled four-phonon processes, after a fit of force constants to given forces (8 atoms, 1,210 three-phonon q-points): 1.9 min on 16 vCPUs (AMD EPYC).", "Together these used 14 vCPU-hours."]}}